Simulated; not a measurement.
{"formula": "LaPd3", "space_group": "Pm-3m", "property": "relaxed structure and ground state", "method": {"name": "r²SCAN", "program": "ABINIT 10.8.3", "in_general": "The crystal is relaxed with density functional theory in ABINIT, a plane-wave PAW code, using r²SCAN, a meta-GGA functional, with spin. DFT starts from a learned potential's guess (PET-MAD or PET-OMat) where that lies near the starting structure, and from the starting structure too where the guess goes far. A few collinear magnetic orders are tried wherever a moment survives, and the relaxation keeps the starting symmetry unless such an order lowers it. All this is at 0 K, for perfectly ordered crystals, without zero-point energy, spin–orbit coupling, a Hubbard U or long-range dispersion forces. ABINIT's PAW files are the JTH set, which was made with PBE."}, "structure": {"cell": {"a": 4.213}, "sites": [["La", "1a", 0, 0, 0], ["Pd", "3c", 0, 0.5, 0.5]], "relaxed_in": "r²SCAN", "starting_structure": "a measured one from the Crystallography Open Database", "before_relaxation": {"space_group": "Pm-3m", "cell": {"a": 4.228}, "sites": [["La", "1a", 0, 0, 0], ["Pd", "3c", 0, 0.5, 0.5]]}}, "values": {"volume_Å3_per_atom": 18.7, "density_g_per_cm3": 10.17, "formation_energy_eV_per_atom": -0.819, "band_gap_eV": 0.0, "magnetic_order": "none"}, "measured": ["Measured at an unlisted temperature: a = 4.228 Å (Croft and Levine, Journal of Applied Physics 53, 2122, 1982; COD 1523422). The relaxed volume is 1.1% smaller."], "notes_on_the_results": {"notes": ["Relaxed LaPd₃: space group Pm-3m, 4 atoms in the primitive cell, 18.70 Å³ per atom, 10.17 g/cm³", "Neighbours: La has 12 Pd at 2.98 Å [cuboctahedron]. Pd has 4 La at 2.98 Å and 8 Pd at 2.98 Å [cuboctahedron].", "Formation energy: −0.819 eV per atom, from double hcp La (space group P6_3/mmc) and fcc Pd (space group Fm-3m, ferromagnetic in r²SCAN, unlike the real metal; the moments lower it by about 10 meV per atom).", "Magnetism: no moments. No lower state came from starting with parallel spins.", "Band gap (r²SCAN): none, so it is a metal. The density of states at the Fermi level, averaged over about 0.1 eV, is 0.23 per eV per atom."]}, "run_times": {"this_calculation": ["ABINIT, r²SCAN single point, 3 runs (4 atoms, light settings): from 59 s (54 k-points, spin-polarised) to 2.1 min (500 k-points, spin-polarised) on 16 vCPUs (Intel Xeon), summing to 4.1 min.", "The learned potential PET-OMat, finite-difference Hessian to precondition DFT's relaxation, 2 runs (4 atoms): 9 to 12 s each on 4 vCPUs (AMD EPYC).", "ABINIT, r²SCAN relaxation, 2 runs (4 atoms, 2 steps): 88 s (256 k-points) and 3.2 min (1,458 k-points) on 16 vCPUs.", "ABINIT, r²SCAN single point with band energies (4 atoms, 686 k-points, bands at 78 k-points): 1.8 min on 16 vCPUs (Intel Xeon).", "Together these used 2.8 vCPU-hours."]}}